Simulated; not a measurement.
{"formula": "Zr3CoNi", "space_group": "C2/m", "property": "optical response and colour of a metal", "method": {"name": "r²SCAN", "program": "dft", "known_error": "In our tests on 21 metals, its reflectance near 633 nm missed the measured one by 4 percentage points in the median, but by 19 to 28 in copper, TiN and AuAl₂, and in an earlier test by 38 in VN."}, "notes": ["The spectrum is that of independent particles, without local fields or spin–orbit coupling. The free electrons' damping isn't calculated, but taken as 0.1 eV. The transitions between bands are smeared by 0.1 eV, and their lifetimes, which would smooth peaks and dips, are left out.", "A reflectance is a flat surface's at normal incidence, and the colour is that of its mirror reflection in daylight. They and ε are means over polarisations. The film is free-standing and has that mean ε, and the sunlight is AM1.5G. The sphere is far smaller than the wavelength, and a value for a range is a mean over photon energy.", "The lowest plasmon is taken as the first energy at which ε₁ rises through zero with an ε₂ under 2, or under 5 if that zero is sharp. The strongest peak of energy loss can lie far higher. Over 8 eV ε₁ often grazes zero, so the plasmon can be many eV wide, and another zero could have counted. Its energy hasn't been tested against measurement.", "The remaining notes are on the crystal's structure and ground state.", "r²SCAN puts the magnetic metals Cr, Fe and Co too low in energy beside many of their compounds, so one that has been made can seem unstable, most of all where that element is among its competing phases."], "caution": "The crystal's structure or ground state is in some doubt; see the notes after the results.", "structure": {"cell": {"a": 9.143, "b": 5.551, "c": 7.769, "beta": 115.55}, "sites": [["Zr", "4i", 0.0065, 0, 0.2586], ["Zr", "4i", 0.3013, 0, 0.1357], ["Zr", "4i", 0.3027, 0, 0.6706], ["Co", "4g", 0, 0.2667, 0], ["Ni", "4h", 0, 0.2932, 0.5]], "relaxed_in": "r²SCAN", "starting_structure": "a calculated one from the Alexandria database"}, "values": {"unscreened_plasma_energy_of_free_electrons_eV": 2.76, "least_unscreened_plasma_energy_over_polarisations_eV": 2.54, "polarisation_of_plasmon_and_onset": "in the direction in which the crystal conducts best", "lowest_plasmon_eV": 16.38, "interband_onset_eV": null, "reflectance_percent": {"450 nm": 55, "550 nm": 58, "633 nm": 61, "650 nm": 62}, "permittivity_at_633_nm": {"ε1": -5.6, "ε2": 23}, "interband_ε2": {"0.5 eV": 96, "0.75 eV": 72, "1 eV": 59, "1.25 eV": 44, "1.5 eV": 34, "2 eV": 23, "3 eV": 16, "5 eV": 9.5}, "plasmonic_quality_−ε1/ε2_at_633_nm": 0.24, "colour_CIELAB": {"L*": 81, "a*": 1, "b*": 3, "C*": 3}, "sunlight_absorbed_by_an_opaque_piece_percent": 36, "daylight_through_a_10_nm_film_percent": 21, "width_of_hyperbolic_range_eV": 0.0, "absorption_of_a_small_sphere_in_water_um2_per_um3": {"400 to 700 nm": 14, "700 to 1350 nm": 3.7}, "mean_interband_ε2_from_800_to_2500_nm": 59}, "ground_state": {"method": "r²SCAN", "program": "dft", "energy_above_hull_meV_per_atom": 120, "magnetic_order": "none"}, "notes_on_the_results": {"notes": ["The free electrons' plasma energy is 2.76 eV (2.9 along b, 2.8 at 3° from a and 2.5 nearly perpendicular to the ab plane). The plasmon is given for light polarised in the direction in which the crystal conducts best. That polarisation's ε₁ first rises through zero at 0.39 eV, but with an ε₂ of 137 that is too damped to count as a plasmon. The lowest zero that is sharp, or has little loss, is the plasmon at 16.38 eV.", "For light polarised in the direction in which the crystal conducts best, the ε₂ of the transitions between bands is already over 1 at 0.3 eV, the lowest energy that is looked at, so no onset is given. A clear window, in which it stays under 1 just above the plasmon, is looked for only where the plasmon lies under 5 eV.", "At 633 nm, depending on the polarisation, the reflectance runs from 58 to 66%, a contrast of 8 points.", "The absorption of a small sphere of it in water has no strong, clear peak between 0.5 and 5 eV, but rises to 56 μm² per μm³ by 5 eV. The sphere's plasmon needs ε₁ near −3.5 and a small ε₂.", "From 0.32 eV to 1.13 eV, ε₁ is negative for one polarisation and positive for another, and that is the widest of several such stretches. But to count as hyperbolic it has to be larger in size than ε₂ in both, and no such range is 0.05 eV wide. Within that stretch it comes nearest at 0.48 eV, where ε is −26 + 96i at 13° from a and 14 + 100i at 12° from c.", "The remaining notes are on the crystal's structure and ground state.", "Started from a learned potential's guess instead, DFT relaxes the crystal into another form, with space group C2/m and 18.07 Å³ per atom, which is 7 meV per atom lower, and which the energy above the hull doesn't count."]}, "run_times": {"this_property": ["r²SCAN single point with independent-particle optics (10 atoms, 320 k-points, 177 bands, k·p interpolation between the k-points): 7.0 min on 4 vCPUs (Intel Xeon)."]}}